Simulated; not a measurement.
{"formula": "RuAs2", "space_group": "Pnnm", "property": "relaxed structure and ground state", "method": {"name": "BEEF-vdW", "program": "VASP 6.6.1", "in_general": "The crystal is relaxed with density functional theory in VASP, a plane-wave PAW code, using BEEF-vdW, a nonlocal van der Waals functional that was trained on molecules, solids and surfaces, with spin. DFT starts from a learned potential's guess (PET-MAD or PET-OMat) where that lies near the starting structure, and from the starting structure too where the guess goes far. A few collinear magnetic orders are tried wherever a moment survives, and the relaxation keeps the starting symmetry unless such an order lowers it. All this is at 0 K, for perfectly ordered crystals, without zero-point energy, spin–orbit coupling or a Hubbard U. VASP gives the energies, forces and stresses, and our own optimiser moves the atoms and the cell, with the stress corrected for the finite cutoff."}, "values": {"volume_Å3_per_atom": 17.42, "density_g_per_cm3": 7.97, "formation_energy_eV_per_atom": -0.309, "band_gap_eV": 0.45, "least_direct_gap_eV": 0.78, "magnetic_order": "none"}, "structure": {"cell": {"a": 5.509, "b": 6.276, "c": 3.024}, "sites": [["Ru", "2a", 0, 0, 0], ["As", "4g", 0.1705, 0.3662, 0]], "relaxed_in": "BEEF-vdW", "starting_structure": "a measured one from the Crystallography Open Database", "before_relaxation": {"space_group": "Pnnm", "cell": {"a": 5.428, "b": 6.183, "c": 2.968}, "sites": [["Ru", "2a", 0, 0, 0], ["As", "4g", 0.17, 0.3666, 0]]}}, "measured": ["Measured at an unlisted temperature: a = 5.428 Å, b = 6.183 Å and c = 2.968 Å (Acta Chemica Scandinavica A 31, 253, 1977; COD 9009914). The relaxed volume is 5.0% larger. In the measured cell, the relaxed fractional coordinates put every atom within 0.01 Å of its measured place."], "notes_on_the_results": {"notes": ["Relaxed RuAs₂: space group Pnnm, 6 atoms in the primitive cell, 17.42 Å³ per atom, 7.97 g/cm³", "Neighbours: Ru has 6 As (2 at 2.48 and 4 at 2.51 Å) and 2 Ru at 3.02 Å [RuAs₆ octahedron, angles 74 to 106°]. As has 3 Ru (1 at 2.48 and 2 at 2.51 Å) and 1 As at 2.52 Å.", "Formation energy: −0.309 eV per atom, from hcp Ru (space group P6_3/mmc) and grey As (space group R-3m).", "Magnetism: no moments survive from a start with parallel spins.", "Band gap (BEEF-vdW): 0.45 eV, indirect, from a point near k = (0.5, 0.5, 0.16) to a point near k = (0, 0, 0.25). The least direct gap is 0.78 eV, at a point near k = (0, 0.25, 0.26). Here k is in the reciprocal axes of the conventional cell."]}, "run_times": {"this_calculation": ["VASP, BEEF-vdW single point, 3 runs (6 atoms): from 30 s (54 k-points, spin-polarised, light settings) to 57 s (200 k-points) on 16 vCPUs (AMD EPYC), summing to 2.4 min.", "The learned potential PET-OMat, finite-difference Hessian to precondition DFT's relaxation (6 atoms): 8 s on 4 vCPUs (Intel Xeon).", "VASP, BEEF-vdW relaxation (6 atoms, 90 k-points, 4 steps): 1.9 min on 16 vCPUs (AMD EPYC).", "VASP, BEEF-vdW single point with band energies (6 atoms, 200 k-points, bands at 289 k-points): 3.9 min on 16 vCPUs (AMD EPYC).", "Together these used 2.2 vCPU-hours."]}}